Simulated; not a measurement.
{"formula": "RbSrCl3", "space_group": "Pnma", "property": "orbital make-up of the electronic states", "method": {"name": "r²SCAN+rVV10, with Löwdin's projections of the states", "program": "our DFT code", "known_error": "In our tests on 61 crystals, our DFT code and VASP agreed within 0.05 eV on a centre and 1 point on a share nine times in ten, but another choice of orbitals often changes a share by 10 to 60% of itself, and typically moves a centre by 0.1 eV, or by 0.3 for an early metal's d and 0.7 for a metal's p."}, "notes": ["Our DFT code projects the states on free atoms' orbitals, made orthogonal by Löwdin's method, and our own script averages over energy, so counts and shares are approximate.", "A shell's centre is the mean energy of the middle 80% of its filled states, over all its element's atoms, and its marks are the means around their 10% and 90% points. Its count includes its share of the bonds, so a formally empty shell has one too.", "Energies are from the valence-band top, and states are counted down to −17 eV. A shell may have gaps between its marks, so its centre is a mean and needn't be a level. Weight in a distant band can pull a mark far out, and the centre too.", "The shares of the highest filled and the lowest empty state are means over any states that are degenerate with them. Those within 0.3 eV can differ, since a flatter band nearby can outweigh that state.", "The empty d shell of Sr is projected on for the shares, and not for the counts.", "The d shell of Sr is wide enough to take in part of the neighbours' states, so its weight in the filled states can be too high.", "These states are calculated without spin–orbit coupling, which would split Rb 4p.", "The remaining notes are on the crystal's structure and ground state.", "The gap of a halide in r²SCAN+rVV10 is typically 25 to 35% too narrow, by our tests."], "caution": "Some of these results are doubtful; see the notes after them.", "structure": {"cell": {"a": 7.98, "b": 10.88, "c": 7.514}, "sites": [["Rb", "4c", 0.0733, 0.25, 0.4746], ["Sr", "4a", 0, 0, 0], ["Cl", "4c", 0.4646, 0.25, 0.6088], ["Cl", "8d", 0.1981, 0.5558, 0.6918]], "relaxed_in": "r²SCAN+rVV10", "starting_structure": "a calculated one from the Materials Cloud three-dimensional crystals database, as copied in the data set Massive Atomic Diversity"}, "values": {"filled_shells": {"Rb 4p": {"electrons_per_atom": 6.0, "centre_eV": -8.06, "lower_mark_eV": -8.1, "upper_mark_eV": -8.0}, "Cl 3p": {"electrons_per_atom": 5.8, "centre_eV": -0.6, "lower_mark_eV": -1.2, "upper_mark_eV": -0.1}}, "shares_within_0.3_eV_of_the_valence_band_top_percent": {"Cl 3p": 98, "Sr 4d": 1, "the rest": 1}, "shares_within_0.3_eV_of_the_conduction_band_bottom_percent": {"Cl 3p": 2, "Sr 4d": 1, "the rest": 98}, "shares_of_the_highest_filled_state_percent": {"Cl 3p": 99, "the rest": 1}, "shares_of_the_lowest_empty_state_percent": {"the rest": 100}}, "ground_state": {"method": "r²SCAN+rVV10", "program": "our DFT code", "energy_above_hull_meV_per_atom": 33, "magnetic_order": "none"}, "notes_on_the_results": {"notes": ["The highest energy at which Rb 4p holds most of the states is −8.00 eV, and the next band begins 6.30 eV above that.", "The rest of the states lies in shells that aren't named, such as most elements' outer s, or in no orbital, as between the atoms. At the conduction-band bottom it is so large that the named shells are a poor description. Most metals' empty p shells aren't projected on, so their neighbours' counts and shares take in part of that weight."]}, "run_times": {"this_property": ["Our DFT code, r²SCAN+rVV10 single point with density of states, 2 runs (20 atoms, 48 k-points, 280-point k-mesh for the density of states): 51 to 67 s each on 16 vCPUs (AMD EPYC).", "Of these, the runs added for the analysis of the shells (methods run: r²SCAN+rVV10) used 14 vCPU-minutes.", "Of these, the runs added for the analysis of the band edges (methods run: r²SCAN+rVV10) used 18 vCPU-minutes.", "A calculation may also rest on runs that weren't added for it."]}}